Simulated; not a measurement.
{"formula": "La2Pd3SnGe4", "space_group": "P-4m2", "property": "Mössbauer parameters", "of": {"nucleus": "119Sn"}, "method": {"name": "r²SCAN", "program": "dft", "known_error": "In our tests its isomer shifts missed 27 measured ones by 0.12 mm/s on average, and its splittings were typically a quarter off, and too large for tin(II)."}, "notes": ["The parameters are for atoms at rest. Velocities are for the γ ray of 23.87 keV. The splitting has the sign of eQVzz, for the excited level's tabulated quadrupole moment Q of −132 mb (Stone, IAEA, INDC(NDS)-0833, 2021).", "The isomer shift is against CaSnO₃ or SnO₂, from the density at the nucleus by a straight line that is fitted to the measured shifts of 27 sites. How well it ranks similar crystals hasn't been tested.", "Spin–orbit coupling is left out, which can move the gradients at and beside Sn. In our tests it moved some heavy elements' by next to nothing, and Bi's in Bi₂Se₃ by over half."], "values": {"sites": {"Sn": {"isomer_shift_mm_per_s": 1.9, "quadrupole_splitting_mm_per_s": 0.92, "Vzz_1e21_V_per_m2": -11.1, "asymmetry": 0, "Vzz_axis": "along c"}}}, "structure": {"cell": {"a": 4.385, "c": 10.661}, "sites": [["La", "2g", 0, 0.5, 0.2664], ["Pd", "1a", 0, 0, 0], ["Pd", "2g", 0, 0.5, 0.6183], ["Sn", "1b", 0.5, 0.5, 0], ["Ge", "1c", 0.5, 0.5, 0.5], ["Ge", "1d", 0, 0, 0.5], ["Ge", "2g", 0, 0.5, 0.8479]], "relaxed_in": "r²SCAN", "starting_structure": "a calculated one from the Alexandria database"}, "ground_state": {"method": "r²SCAN", "program": "dft", "energy_above_hull_meV_per_atom": 50, "magnetic_order": "none"}, "notes_on_the_results": {"notes": ["By Löwdin's projections, Sn's valence shell holds 1.28 s and 2.56 p electrons, of which the p orbital along the axis of Vzz holds 0.90 electrons, and the two across it 0.83 each on average. These counts move charge from anions to cations, so they compare only between sites with like neighbours, and to about 0.03 electron. In our tests an imbalance of under 0.2 electron followed the gradient poorly. In a few test crystals an s electron was worth about +3.6 mm/s of shift, and a p electron −0.4."]}, "run_times": {"this_property": ["r²SCAN single point with electric field gradients, 2 runs (10 atoms): 19 s (968 k-points) and 28 s (1,960 k-points) on 16 vCPUs (AMD EPYC).", "r²SCAN single point (10 atoms, 432 k-points): 31 s on 4 vCPUs (AMD EPYC).", "Together these used 15 vCPU-minutes."]}}